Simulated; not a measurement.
{"formula": "LaMnNiGe2", "space_group": "I-4m2", "property": "electric field gradients and quadrupole couplings", "method": {"name": "r²SCAN", "program": "our DFT code", "known_error": "In our tests on 74 crystals, none a known magnet or with a U, 83 quadrupole couplings lay typically 10% from the measured ones, but small ones can be far off, and in four salts with nearly degenerate d orbitals Fe's Mössbauer splittings were mostly 1.6 to 3 times too large."}, "notes": ["The gradients are for atoms at rest. Vzz is the tensor's principal value of largest size. A coupling is the size of eQVzz/h, for the isotope's tabulated quadrupole moment Q (Stone, IAEA, INDC(NDS)-0833, 2021).", "The gradient at Ni is less sure than the known error says. In our repeats of gradients over 0.3 × 10²¹ V/m² that passed our other checks, our DFT code's and VASP's sizes differed by over a quarter at 17 of 48 sites of Ni and 12 of 44 of Ir, against 4% of all others.", "The gradients are those of the magnetic state, whose order, uneven filling of the orbitals or slight distortion can give a site a gradient or an asymmetry that the structure's symmetry forbids. Where it makes a site's atoms differ, the largest is given. An NQR line leaves out the hyperfine field of that order, which would split it.", "The remaining notes are on the crystal's structure and ground state.", "r²SCAN can give a metal moments that are too large, or that the real one lacks, and can choose the wrong order."], "caution": "Some of these results are doubtful; see the notes after them.", "structure": {"cell": {"a": 4.207, "c": 10.397}, "sites": [["La", "2a", 0, 0, 0], ["Mn", "2c", 0, 0.5, 0.25], ["Ni", "2d", 0, 0.5, 0.75], ["Ge", "4e", 0, 0, 0.3743]], "relaxed_in": "r²SCAN", "starting_structure": "a calculated one from the Alexandria database"}, "values": {"sites": {"La": {"Vzz_1e21_V_per_m2": -0.22, "asymmetry": 0.0, "isotope": "139La", "quadrupole_coupling_size_MHz": 1.12, "highest_NQR_line_MHz": 0.24}, "Mn": {"Vzz_1e21_V_per_m2": 0.18, "asymmetry": 0.0, "Vzz_axis": "along c", "isotope": "55Mn", "quadrupole_coupling_size_MHz": 1.41, "highest_NQR_line_MHz": 0.423}, "Ni": {"Vzz_1e21_V_per_m2": 0.5, "asymmetry": 0.0, "isotope": "61Ni", "quadrupole_coupling_size_MHz": 1.96, "highest_NQR_line_MHz": 0.982}, "Ge": {"Vzz_1e21_V_per_m2": 10.2, "asymmetry": 0.59, "isotope": "73Ge", "quadrupole_coupling_size_MHz": 48.3, "highest_NQR_line_MHz": 7.82}}}, "ground_state": {"method": "r²SCAN", "program": "our DFT code", "energy_above_hull_meV_per_atom": 19, "magnetic_order": "ferromagnetic"}, "notes_on_the_results": {"notes": ["At Mn, a coarser mesh of k-points changes the gradient by 8%.", "By Löwdin's projections, Mn's d orbitals hold 5.58 electrons, and dxy + dx²−y² − (dxz + dyz)/2 − dz² is +0.03, with z along the axis of Vzz. These counts move charge from anions to cations, so they compare only between sites with like neighbours, and to about 0.03 electron. A positive imbalance makes Vzz more positive, but uneven p orbitals, which aren't counted, often outweigh it.", "At La, Ni and Ge, a coarser mesh of k-points may change the gradient by up to a quarter, or by 0.04 × 10²¹ V/m² where it is small."]}, "run_times": {"this_property": ["Our DFT code, r²SCAN single point with electric field gradients (5 atoms, 4,608 k-points, spin-polarised): 63 s on 16 vCPUs (AMD EPYC).", "Our DFT code, r²SCAN single point with electric field gradients (5 atoms, 2,025 k-points, spin-polarised): 1.9 min on 4 vCPUs (AMD EPYC).", "Our DFT code, r²SCAN single point (5 atoms, 972 k-points, spin-polarised): 63 s on 4 vCPUs (AMD EPYC).", "Together these used 28 vCPU-minutes."]}}